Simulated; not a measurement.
{"formula": "Ba3CaSb2", "space_group": "Immm", "property": "band gap", "method": {"name": "HSE06, without phonons or spin–orbit coupling, but for the values that name the coupling", "program": "dft", "known_error": "In our tests HSE06 closed several narrow gaps, of up to 0.3 eV, and an optical one of 0.75 eV. A zero can also be false where the real crystal has a lower symmetry."}, "structure": {"cell": {"a": 5.074, "b": 5.211, "c": 18.272}, "sites": [["Ba", "2a", 0, 0, 0], ["Ba", "4j", 0.5, 0, 0.1767], ["Ca", "2c", 0.5, 0.5, 0], ["Sb", "4j", 0.5, 0, 0.3693]], "relaxed_in": "r²SCAN+rVV10", "starting_structure": "a calculated one from the Alexandria database"}, "values": {"band_gap_eV": 0.0, "band_gap_with_spin_orbit_eV": 0.0}, "ground_state": {"method": "r²SCAN+rVV10", "program": "dft", "energy_above_hull_meV_per_atom": 53, "band_gap_eV": 0.0, "band_gap_with_spin_orbit_eV": 0.0, "magnetic_order": "none"}, "notes_on_the_results": {"notes": ["When HSE06 is made self-consistent with spin–orbit coupling, there is still no gap."]}, "run_times": {"this_property": ["HSE06 single point with band energies (6 atoms, 64 k-points, bands at 7 k-points): 19 s on 16 vCPUs (Intel Xeon).", "r²SCAN+SOC single point with band energies (6 atoms, 147 k-points, with a search for the band edges over many further k-points): 18 s on 16 vCPUs (AMD EPYC).", "HSE06+SOC single point with band energies (6 atoms, 64 k-points, bands at 3 k-points): 5.9 min on 16 vCPUs (Intel Xeon).", "r²SCAN single point, 2 runs (6 atoms): 9 s (48 k-points) and 26 s (392 k-points) on 4 vCPUs (Intel Xeon).", "r²SCAN single point with band energies (6 atoms, 240 k-points, bands at 184 k-points): 6 s on 16 vCPUs (AMD EPYC).", "Together these used 1.8 vCPU-hours."]}}